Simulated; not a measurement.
{"formula": "Y4Ag3Au", "space_group": "P4/mmm", "property": "surface energy and work function", "of": {"face": "(0 0 1)", "terminations": ["Y, with Au at 1.76 Å beneath it as cut", "Ag, with Y at 1.80 Å, Ag at 3.62 Å, Y at 5.45 Å and Ag at 7.24 Å beneath it as cut"]}, "method": {"name": "r²SCAN on a slab", "program": "dft", "known_error": "In our r²SCAN tests, work functions were 0.2 eV too low on average and up to 0.7 (37 faces of 16 crystals), and five elements' mean surface energies within 21% of measurement; compounds' are untested."}, "notes": ["The surface stress is rough: in our test on one face of a metal, it went from 0.8 to 1.9 N/m with the mesh and the thickness.", "The cut breaks 30.6 Y–Ag (3.16 Å), 7.7 Ag–Au (3.61 Å) and 7.7 Y–Y (3.65 Å) bonds per nm², for the two new faces together.", "The slab's two sides differ, so its energy and stress are their means, and any pair of numbers is in the order of the terminations.", "The slab is bare and stoichiometric. A learned potential (PET-OMat) chose its cut and starting positions, from which r²SCAN relaxed it, with its middle held. A reconstruction may have been missed, and no other thickness was tried.", "The values leave out spin–orbit coupling."], "values": {"mean_surface_energy_J_per_m2": 1.23, "work_function_eV": [3.41, 4.0], "mean_tensile_surface_stress_averaged_over_directions_N_per_m": 0.5, "outer_atoms_move_out_from_slab_middle_A": [{"Y": -0.1}, {"Ag": -0.09}]}, "structure": {"cell": {"a": 3.614, "c": 14.469}, "sites": [["Y", "2g", 0, 0, 0.126], ["Y", "2g", 0, 0, 0.3786], ["Ag", "1c", 0.5, 0.5, 0], ["Ag", "2h", 0.5, 0.5, 0.2504], ["Au", "1d", 0.5, 0.5, 0.5]], "relaxed_in": "r²SCAN", "starting_structure": "a calculated one from the Alexandria database", "slab": {"atoms": 8, "thickness_A": 14.5, "surface_cell": {"a": 3.61, "b": 3.61, "gamma": 90.0}}}, "ground_state": {"method": "r²SCAN", "program": "dft", "energy_above_hull_meV_per_atom": 6, "magnetic_order": "none"}, "notes_on_the_results": {"notes": ["Another cut of this face gives 1.27 J/m², as the mean of its two sides."]}, "run_times": {"this_property": ["The learned potential PET-OMat, first guess at the structure, which DFT may not use (8 atoms): 7 s on 4 vCPUs (Intel Xeon).", "The learned potential PET-OMat, screening and relaxations of candidate slabs, 3 runs (at most 112 atoms): from 17 s (1 face) to 2.5 min (15 faces) on 16 vCPUs (Intel Xeon), summing to 3.3 min.", "r²SCAN relaxation in a fixed cell, 4 runs (cell with vacuum): from 35 s (24 atoms, 30 k-points, 5 steps) to 76 s (40 atoms, 20 k-points, 4 steps) on 16 vCPUs, summing to 3.8 min.", "r²SCAN relaxation in a fixed cell, 2 runs (8 atoms, 100 k-points, cell with vacuum): 30 s (3 steps) and 36 s (4 steps) on 4 vCPUs (AMD EPYC).", "r²SCAN single point, 5 runs: from 29 s to 40 s (both of those: 24 atoms, 60 k-points, cell with vacuum) on 16 vCPUs (AMD EPYC), summing to 3.0 min.", "r²SCAN single point, 4 runs (8 atoms): from 25 s (1,125 k-points) to 48 s (1,080 k-points) on 4 vCPUs (Intel Xeon), summing to 2.2 min.", "Together these used 2.9 vCPU-hours.", "These runs were for 6 cuts of its faces together."]}}